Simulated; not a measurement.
{"material": "amorphous SiO₂/largely crystalline HfO₂ with an oxide layer of Tm", "family": "dipole layers between amorphous silica and largely crystalline hafnia", "design": {"dopant": "Tm", "codopant": null, "share": 50}, "added_cations_1e14_per_cm2": {"Tm": 7.26}, "method": "Learned potentials made this structure. NEP89 quenched the two films, and PET-MAD relaxed them, and then, with every mass set to 25 u, melted the middle of the stack at 5000 K, held it at 3200 K for 4.5 ps, cooled it to 1400 K in 9 ps and then to 100 K, and relaxed it. r²SCAN in our DFT code at 500 eV (PAW, Γ point, dipole correction) then relaxed it for up to 12 steps, towards 0.12 eV/Å. Atoms tagged 0 stayed where the potentials put them, and those tagged 2 moved as one body. The undoped stacks' and crystalline oxides' values were calculated beforehand in our DFT code, with the same PAW files. A threshold shift is the vacuum step of a blank, which is the same stack with a layer of HfO₂, less this stack's. The learned potential is poor for open 4f shells, so it melted Lu in place of Tm, and only the DFT relaxation tells the two apart. There Tm is trivalent, with its 4f electrons held in the core, so their levels are left out of the gap.", "check_against_measurements": "This method missed its check: for six elements, differences between mean shifts were 0.32 V off, where 0.25 was allowed and predicting no change gives 0.44. That supports a large change's direction, and not its size. The other quantities are unchecked. No measured shift was compared for Tm.", "limits": "There is no silicon channel, gate metal or fixed charge, and the layer was put at the interface by hand. The potentials have no explicit long-range electrostatics. PET-MAD's energies favour large dipoles more than r²SCAN's do, so it probably exaggerates differences between layers. The slab's free faces can set its gap. The melt's height is fixed by an assumed volume for each oxide, which the added thickness mostly repeats.", "note": "This is one small glass. Its step scatters from glass to glass by 0.6 to 1.2 V, depending on the layer, so only the mean of many is a prediction. A state's shares are as our DFT code divides it among the atoms, and another division would give other shares.", "caution": "Some of these results are doubtful; see the notes after them.", "zero_of_the_shifts": "The blank only adds HfO₂ to HfO₂, which should shift nothing, yet its vacuum step lies 0.26 ± 0.05 V from that of the stack with no layer, for an unknown cause. So the zero of these shifts is unsure by about that much, and those from the blank were mostly more negative than the measured ones.", "threshold_shift_of_all_cells_V": {"mean": -0.266, "standard_error": 0.083, "cells": 126, "mean_from_the_stack_with_no_layer": -0.01}, "r2SCAN": {"vacuum_step_hafnia_less_silica_eV": -1.112, "slab_gap_eV": 4.182, "highest_filled_state_shares": {"O": 0.96, "Si": 0.0, "Hf": 0.04, "Tm": 0.0}, "lowest_empty_state_shares": {"O": 0.41, "Si": 0.0, "Hf": 0.54, "Tm": 0.05}, "threshold_shift_V": -0.033, "largest_force_left_eV_per_angstrom": 0.078, "dopants": {"Tm": {"effective_coordination_number": 5.01, "oxygen_bond_angstrom": 2.212, "share_of_its_oxygens_on_Si": 0.53, "share_of_its_oxygens_on_Hf": 0.53}}, "Si_O_Si_bridges": 39, "oxygens_on_one_Si": 18, "O_O_bonds": 0}, "structure_from_the_learned_potentials": {"cell_angstrom": [10.5, 10.5, 29.0], "elements": "O O O O O O O O O Si O O Si Si O Si Si Si O O O O O O O Si O O O O O Si O O O O O O O O O O Si Si Si O Si O O O Si O O O Si Si O O Si Si Si O Si O Si Si O O Si O Si Si O Hf O O Hf Hf Hf O O Hf Hf O O O O Hf O O O O Hf Hf Hf Hf Hf O O O O Hf Hf O O O Hf O Hf O O O Hf Hf O O Hf O O Hf O Hf O O O Hf Hf O O O O O O Hf O O O O O O O O O O O O Tm Tm O O Tm O O O O Tm O Tm Tm O Tm O O Tm", "tags": "01101110110101000101001000100111001000011100110111111101000100000100111121112212122111121122111111222112222212221121222222121221111122122212111111111111111111111111", "positions_angstrom": [[2.528, 2.356, 7.701], [4.407, 9.756, 12.629], [0.93, 7.692, 12.238], [9.384, 2.866, 5.429], [1.505, 3.167, 13.134], [0.724, 0.04, 12.138], [0.703, 8.371, 15.738], [5.701, 1.542, 8.087], [8.871, 2.968, 10.327], [5.306, 8.536, 12.066], [9.777, 0.232, 5.698], [4.721, 7.035, 12.208], [1.121, 2.605, 8.475], [3.871, 10.378, 14.021], [4.651, 5.591, 5.159], [5.046, 5.304, 8.313], [5.757, 1.38, 6.474], [8.869, 9.337, 9.595], [10.267, 6.33, 7.514], [10.288, 4.516, 11.917], [6.161, 8.542, 7.816], [0.676, 4.146, 8.319], [6.054, 5.007, 14.118], [8.3, 8.687, 6.147], [2.06, 7.514, 8.299], [2.782, 2.344, 6.083], [3.995, 1.835, 10.047], [6.246, 7.569, 5.373], [6.214, 5.723, 7.281], [8.359, 0.244, 10.196], [10.177, 8.748, 10.428], [8.956, 4.463, 11.044], [2.756, 3.814, 5.395], [6.211, 10.37, 6.0], [6.45, 2.015, 10.599], [10.495, 1.789, 7.634], [9.468, 9.701, 8.153], [2.093, 6.323, 5.99], [4.251, 1.66, 5.861], [6.666, 8.658, 12.924], [1.244, 2.31, 10.076], [7.785, 8.111, 9.652], [6.706, 8.83, 6.319], [8.045, 3.649, 6.015], [7.524, 5.202, 13.576], [4.424, 4.214, 11.838], [3.29, 5.213, 5.977], [8.219, 6.693, 13.638], [3.27, 1.367, 13.689], [5.258, 6.579, 9.346], [3.862, 5.646, 12.263], [5.457, 3.955, 9.103], [9.238, 9.009, 12.922], [2.479, 5.83, 11.315], [1.117, 7.121, 7.028], [7.953, 1.65, 10.936], [1.428, 1.684, 5.434], [7.371, 4.934, 5.187], [9.78, 4.975, 8.28], [0.088, 9.087, 12.058], [6.162, 5.963, 5.676], [6.855, 2.518, 6.038], [9.676, 9.382, 6.582], [8.59, 4.231, 7.455], [10.389, 1.69, 6.002], [6.164, 7.96, 9.31], [3.717, 4.89, 7.508], [0.492, 8.458, 6.337], [8.026, 8.299, 13.7], [9.341, 5.482, 9.771], [5.35, 2.357, 9.436], [1.745, 9.605, 15.723], [3.514, 9.097, 23.841], [1.778, 5.912, 19.685], [5.199, 4.86, 17.873], [6.876, 10.25, 20.173], [1.765, 2.696, 23.411], [1.766, 7.945, 23.408], [9.585, 4.636, 16.169], [7.017, 6.656, 23.777], [0.068, 2.848, 16.08], [3.514, 5.281, 22.31], [5.266, 7.944, 23.409], [9.954, 2.61, 18.883], [9.812, 6.573, 16.8], [2.625, 9.376, 14.398], [0.868, 5.265, 15.245], [0.019, 0.031, 22.31], [7.838, 7.969, 18.196], [8.279, 4.705, 17.802], [0.013, 3.847, 23.834], [5.264, 9.411, 22.021], [1.848, 2.47, 14.949], [5.149, 3.723, 19.469], [5.229, 9.141, 19.834], [9.147, 8.446, 16.85], [6.674, 6.311, 18.133], [8.566, 4.393, 14.564], [0.016, 6.657, 23.777], [3.517, 1.407, 23.783], [1.766, 4.16, 22.019], [6.939, 1.033, 18.602], [1.497, 6.617, 16.652], [8.768, 9.415, 22.017], [1.768, 1.434, 21.829], [8.769, 6.686, 21.823], [8.765, 2.694, 23.404], [0.016, 9.098, 23.835], [8.651, 4.021, 19.669], [7.013, 3.845, 23.83], [5.262, 1.432, 21.823], [7.017, 1.405, 23.774], [10.26, 1.282, 17.372], [1.582, 9.694, 19.048], [5.265, 6.683, 21.826], [3.376, 6.914, 16.201], [5.264, 2.695, 23.404], [8.765, 4.164, 22.016], [8.771, 1.435, 21.821], [0.015, 5.28, 22.309], [1.768, 6.682, 21.826], [7.016, 0.029, 22.308], [6.953, 5.231, 20.049], [3.516, 3.848, 23.837], [2.716, 9.59, 17.069], [7.015, 5.28, 22.309], [3.516, 0.03, 22.315], [0.045, 4.954, 20.203], [6.077, 6.791, 16.291], [3.538, 5.166, 20.193], [3.416, 9.951, 20.072], [5.333, 10.214, 18.096], [1.768, 9.409, 22.017], [8.767, 7.947, 23.405], [5.603, 2.319, 17.918], [3.515, 6.656, 23.781], [0.016, 1.406, 23.781], [5.263, 4.162, 22.015], [0.393, 0.212, 20.207], [7.016, 9.096, 23.834], [3.492, 2.586, 19.379], [7.147, 2.686, 19.798], [1.542, 7.643, 18.724], [8.343, 0.777, 17.272], [3.227, 5.523, 13.777], [5.124, 7.572, 18.705], [1.148, 5.636, 13.15], [1.154, 6.955, 10.118], [4.796, 10.347, 15.34], [1.698, 1.164, 18.21], [3.808, 1.375, 17.474], [8.572, 1.62, 12.397], [1.588, 5.081, 17.928], [3.34, 3.025, 16.032], [8.086, 8.809, 15.232], [4.634, 5.181, 15.652], [10.436, 9.747, 17.737], [0.086, 2.057, 11.866], [3.249, 2.55, 11.758], [5.5, 8.85, 10.487], [1.424, 2.374, 19.943], [1.098, 0.62, 15.62], [7.682, 4.8, 11.967], [4.802, 8.518, 16.6]]}, "structure_after_r2SCAN": {"cell_angstrom": [10.5, 10.5, 29.0], "elements": "O O O O O O O O O Si O O Si Si O Si Si Si O O O O O O O Si O O O O O Si O O O O O O O O O O Si Si Si O Si O O O Si O O O Si Si O O Si Si Si O Si O Si Si O O Si O Si Si O Hf O O Hf Hf Hf O O Hf Hf O O O O Hf O O O O Hf Hf Hf Hf Hf O O O O Hf Hf O O O Hf O Hf O O O Hf Hf O O Hf O O Hf O Hf O O O Hf Hf O O O O O O Hf O O O O O O O O O O O O Tm Tm O O Tm O O O O Tm O Tm Tm O Tm O O Tm", "tags": "01101110110101000101001000100111001000011100110111111101000100000100111121112212122111121122111111222112222212221121222222121221111122122212111111111111111111111111", "positions_angstrom": [[2.528, 2.356, 7.701], [4.283, 9.776, 12.543], [0.831, 7.661, 12.233], [9.384, 2.866, 5.429], [1.414, 3.155, 13.085], [0.634, 0.011, 12.158], [0.596, 8.318, 15.658], [5.701, 1.542, 8.087], [8.769, 2.946, 10.286], [5.194, 8.552, 12.016], [9.777, 0.232, 5.698], [4.593, 7.056, 12.161], [1.121, 2.605, 8.475], [3.752, 10.355, 13.957], [4.651, 5.591, 5.159], [5.046, 5.304, 8.313], [5.757, 1.38, 6.474], [8.831, 9.342, 9.582], [10.267, 6.33, 7.514], [10.176, 4.464, 11.889], [6.161, 8.542, 7.816], [0.676, 4.146, 8.319], [5.938, 4.964, 14.031], [8.3, 8.687, 6.147], [2.06, 7.514, 8.299], [2.782, 2.344, 6.083], [3.92, 1.876, 9.973], [6.246, 7.569, 5.373], [6.214, 5.723, 7.281], [8.301, 0.249, 10.158], [10.131, 8.757, 10.418], [8.858, 4.44, 11.0], [2.756, 3.814, 5.395], [6.211, 10.37, 6.0], [6.349, 1.978, 10.615], [10.495, 1.789, 7.634], [9.468, 9.701, 8.153], [2.093, 6.323, 5.99], [4.251, 1.66, 5.861], [6.527, 8.664, 12.906], [1.21, 2.306, 10.073], [7.757, 8.107, 9.665], [6.706, 8.83, 6.319], [8.045, 3.649, 6.015], [7.409, 5.182, 13.505], [4.365, 4.228, 11.728], [3.29, 5.213, 5.977], [8.078, 6.678, 13.558], [3.14, 1.341, 13.661], [5.254, 6.574, 9.346], [3.784, 5.635, 12.2], [5.475, 3.954, 9.083], [9.11, 8.982, 12.861], [2.393, 5.807, 11.267], [1.117, 7.121, 7.028], [7.861, 1.635, 10.917], [1.428, 1.684, 5.434], [7.371, 4.934, 5.187], [9.78, 4.975, 8.28], [-0.002, 9.056, 12.061], [6.162, 5.963, 5.676], [6.855, 2.518, 6.038], [9.676, 9.382, 6.582], [8.59, 4.231, 7.455], [10.389, 1.69, 6.002], [6.142, 7.962, 9.304], [3.717, 4.89, 7.508], [0.492, 8.458, 6.337], [7.898, 8.28, 13.648], [9.3, 5.473, 9.753], [5.307, 2.365, 9.414], [1.64, 9.549, 15.648], [3.373, 8.97, 23.748], [1.634, 5.821, 19.6], [5.075, 4.782, 17.795], [6.742, 10.173, 20.08], [1.624, 2.569, 23.318], [1.624, 7.818, 23.316], [9.472, 4.583, 16.102], [6.876, 6.529, 23.685], [-0.073, 2.783, 16.002], [3.373, 5.154, 22.218], [5.124, 7.817, 23.317], [9.817, 2.523, 18.803], [9.695, 6.521, 16.706], [2.532, 9.323, 14.329], [0.78, 5.186, 15.194], [-0.123, -0.096, 22.217], [7.72, 7.887, 18.121], [8.172, 4.653, 17.727], [-0.128, 3.72, 23.742], [5.122, 9.284, 21.929], [1.721, 2.439, 14.896], [5.031, 3.625, 19.373], [5.092, 9.081, 19.735], [9.021, 8.388, 16.784], [6.548, 6.23, 18.059], [8.456, 4.379, 14.493], [-0.125, 6.53, 23.684], [3.375, 1.28, 23.691], [1.624, 4.033, 21.926], [6.812, 0.948, 18.5], [1.376, 6.566, 16.595], [8.626, 9.288, 21.925], [1.626, 1.307, 21.736], [8.627, 6.559, 21.73], [8.624, 2.567, 23.311], [-0.125, 8.971, 23.742], [8.519, 3.924, 19.584], [6.871, 3.718, 23.738], [5.12, 1.305, 21.73], [6.875, 1.278, 23.682], [10.135, 1.216, 17.286], [1.437, 9.613, 18.968], [5.124, 6.556, 21.733], [3.252, 6.841, 16.131], [5.122, 2.568, 23.312], [8.623, 4.036, 21.923], [8.629, 1.308, 21.729], [-0.127, 5.153, 22.216], [1.626, 6.555, 21.733], [6.874, -0.098, 22.216], [6.81, 5.125, 19.964], [3.374, 3.721, 23.744], [2.605, 9.522, 16.998], [6.873, 5.153, 22.216], [3.374, -0.097, 22.222], [-0.081, 4.828, 20.116], [5.952, 6.703, 16.222], [3.381, 5.045, 20.096], [3.276, 9.875, 19.98], [5.208, 10.137, 17.999], [1.627, 9.282, 21.924], [8.625, 7.82, 23.313], [5.481, 2.237, 17.815], [3.374, 6.528, 23.688], [-0.126, 1.279, 23.688], [5.121, 4.035, 21.922], [0.241, 0.102, 20.128], [6.874, 8.969, 23.742], [3.385, 2.473, 19.295], [7.021, 2.583, 19.708], [1.422, 7.555, 18.64], [8.227, 0.686, 17.186], [3.151, 5.462, 13.707], [5.01, 7.507, 18.622], [1.056, 5.572, 13.106], [1.084, 6.957, 10.086], [4.68, 10.316, 15.27], [1.555, 1.089, 18.146], [3.677, 1.28, 17.388], [8.476, 1.607, 12.374], [1.428, 4.998, 17.847], [3.206, 2.978, 15.975], [7.946, 8.772, 15.181], [4.511, 5.106, 15.58], [10.314, 9.676, 17.655], [-0.013, 2.029, 11.824], [3.182, 2.543, 11.714], [5.439, 8.864, 10.446], [1.307, 2.319, 19.873], [1.014, 0.57, 15.555], [7.574, 4.788, 11.895], [4.69, 8.448, 16.507]]}, "notes_on_the_results": {"known_limit": "Where our DFT code holds a lanthanide's 4f shell in the core, it uses pslibrary's PAW files with an added f projector. That projector was set by agreement with VASP, so a repeat in VASP isn't wholly independent. "}, "run_times": ["melt and quench of 2 cells with the learned potential PET-MAD, 64 runs (164 atoms): 2,026 to 4,630 s each on 4 vCPUs (AMD EPYC, Intel Xeon).", "r²SCAN relaxation in our DFT code, 127 runs (164 atoms): 117 to 1,345 s each on 16 vCPUs (AMD EPYC, Intel Xeon).", "HSE06 single point in our DFT code, 4 runs (164 atoms): 503 to 930 s each on 16 vCPUs (AMD EPYC, Intel Xeon)."]}